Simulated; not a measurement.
{"formula": "Li3PtIn3O8", "space_group": "R-3m", "property": "refractive index and optical absorption", "method": {"name": "r²SCAN by independent particles, moved to HSE06's gap, without excitons, local fields, phonons or spin–orbit coupling", "program": "dft", "known_error": "In our tests on 54 crystals with direct gaps over 1.2 eV, it missed the refractive index measured below the gap by 3% on average, while Abbe numbers were about a quarter too high, and absorption near the edge was often only half the measured."}, "notes": ["If p, d or f levels of Pt form a band edge, spin–orbit coupling mixes them, which can brighten a weak or forbidden transition, though not one that parity forbids, and can shrink the spread between polarisations.", "If this gap lies between the filled and the empty d levels of Pt, excitations within that shell can absorb light far below it.", "The onsets share the error of HSE06's gap. We have no test on such crystals, and in our tests on nine compounds of Pd, Pt or Ir without moments, none an oxide, fluoride or chloride, HSE06 missed the measured gap by 0.3 eV on average, either way.", "The remaining notes are on the crystal's structure and ground state.", "In our tests on compounds of Rh, Ir, Pd, Pt or Au with oxygen or a halogen, the gap in r²SCAN was typically 30 to 50% narrower than HSE06's, which may itself be too wide.", "With spin–orbit coupling a gap in r²SCAN is usually too narrow, so it needn't be nearer the real one than the gap without."], "caution": "Some of these results are doubtful; see the notes after them.", "values": {"refractive_index_at_long_wavelengths": 2.02, "electronic_permittivity": 4.09, "refractive_index_at_589_nm": 2.07, "refractive_index_at_589_nm_by_polarisation": {"across c": 2.12, "along c": 1.98}, "birefringence_at_long_wavelengths": 0.131, "birefringence_at_589_nm": 0.144, "abbe_number": 28, "onset_of_direct_absorption_at_1_per_μm_eV": 4.26, "onset_above_band_gap_eV": 0.52, "onset_of_direct_absorption_at_10_per_μm_eV": 5.37, "direct_absorption_at_589_nm_per_μm": 0, "efficiency_of_an_ideal_solar_cell_0.5_μm_thick_by_direct_absorption_percent": 0.0}, "structure": {"cell": {"a": 6.354, "c": 14.679}, "sites": [["Li", "9d", 0.5, 0, 0.5], ["Pt", "3a", 0, 0, 0], ["In", "9e", 0.5, 0, 0], ["O", "6c", 0, 0, 0.2539], ["O", "18h", 0.1545, 0.8455, 0.0754]], "relaxed_in": "r²SCAN", "starting_structure": "a calculated one from the Alexandria database"}, "ground_state": {"method": "r²SCAN", "program": "dft", "energy_above_hull_meV_per_atom": 35, "magnetic_order": "none"}, "notes_on_the_results": {"notes": ["Every transition is moved up by 1.04 eV, which makes the least direct gap 3.73 eV, as in HSE06. That is also its band gap.", "The transition across r²SCAN's least direct gap, at Γ, is forbidden or nearly so: its Kane energy 2|p|²/m is under 0.01 eV. The first transition at that point whose mean Kane energy is 1 eV or more lies 1.17 eV higher.", "Direct absorption that is under 1 per μm, but can still matter in a thick piece, begins at the least direct gap of 3.73 eV.", "Some polarisation reaches 1 per μm at 4.21 eV, and at 4.36 eV all of them do, a spread of 0.15 eV. By axis, it is first reached at 4.21 eV across c and 4.36 eV along c.", "Up to 11 eV, the mean ε₂, smoothed by 0.1 eV, has peaks of 6.9 at 6.2 eV, 5.2 at 7.6 eV and 3.3 at 9.9 eV.", "Spin–orbit coupling, which is left out, narrows the least direct gap by 0.21 eV, and may move the onsets by as much."]}, "run_times": {"this_property": ["HSE06 single point (15 atoms, 4×4×4 k-mesh): 17 s on 16 vCPUs (Intel Xeon).", "r²SCAN single point with independent-particle optics (15 atoms, 98 k-points, 102 bands, k·p interpolation between the k-points): 56 s on 4 vCPUs (Intel Xeon).", "r²SCAN single point with independent-particle optics (15 atoms, 98 k-points, 1 k-point for the optics, 28 empty bands): 16 s on 4 vCPUs (Intel Xeon).", "Together these used 9.3 vCPU-minutes."]}}